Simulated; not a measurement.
{"formula": "ZrNi6Zn6", "space_group": "Immm", "property": "optical response and colour of a metal", "method": {"name": "r²SCAN", "program": "dft", "known_error": "In our tests on 21 metals, its reflectance near 633 nm missed the measured one by 4 percentage points in the median, but by 19 to 28 in copper, TiN and AuAl₂, and in an earlier test by 38 in VN."}, "notes": ["The spectrum is that of independent particles, without local fields or spin–orbit coupling. The free electrons' damping isn't calculated, but taken as 0.1 eV. The transitions between bands are smeared by 0.1 eV, and their lifetimes, which would smooth peaks and dips, are left out.", "A reflectance is a flat surface's at normal incidence, and the colour is that of its mirror reflection in daylight. They and ε are means over polarisations. The film is free-standing and has that mean ε, and the sunlight is AM1.5G. The sphere is far smaller than the wavelength, and a value for a range is a mean over photon energy.", "The lowest plasmon is taken as the first energy at which ε₁ rises through zero with an ε₂ under 2, or under 5 if that zero is sharp. The strongest peak of energy loss can lie far higher. Over 8 eV ε₁ often grazes zero, so the plasmon can be many eV wide, and another zero could have counted. Its energy hasn't been tested against measurement."], "values": {"unscreened_plasma_energy_of_free_electrons_eV": 3.86, "least_unscreened_plasma_energy_over_polarisations_eV": 2.68, "polarisation_of_plasmon_and_onset": "along b", "lowest_plasmon_eV": 14.05, "interband_onset_eV": null, "reflectance_percent": {"450 nm": 55, "550 nm": 60, "633 nm": 67, "650 nm": 68}, "permittivity_at_633_nm": {"ε1": -11, "ε2": 18}, "interband_ε2": {"0.5 eV": 116, "0.75 eV": 58, "1 eV": 51, "1.25 eV": 39, "1.5 eV": 34, "2 eV": 17, "3 eV": 12, "5 eV": 6.8}, "plasmonic_quality_−ε1/ε2_at_633_nm": 0.62, "colour_CIELAB": {"L*": 83, "a*": 1, "b*": 6, "C*": 6}, "sunlight_absorbed_by_an_opaque_piece_percent": 33, "daylight_through_a_10_nm_film_percent": 25, "width_of_hyperbolic_range_eV": 0.0, "absorption_of_a_small_sphere_in_water_um2_per_um3": {"400 to 700 nm": 18, "700 to 1350 nm": 3.4}, "mean_interband_ε2_from_800_to_2500_nm": 54}, "structure": {"cell": {"a": 4.838, "b": 8.149, "c": 8.405}, "sites": [["Zr", "2a", 0, 0, 0], ["Ni", "4h", 0, 0.2753, 0.5], ["Ni", "8k", 0.25, 0.25, 0.25], ["Zn", "4g", 0, 0.3402, 0], ["Zn", "4i", 0, 0, 0.349], ["Zn", "4j", 0.5, 0, 0.1988]], "relaxed_in": "r²SCAN", "starting_structure": "a calculated one from the Alexandria database"}, "ground_state": {"method": "r²SCAN", "program": "dft", "energy_above_hull_meV_per_atom": 52, "magnetic_order": "none"}, "notes_on_the_results": {"notes": ["The free electrons' plasma energy is 3.86 eV (2.7 along a, 5.2 along b and 3.2 along c). The plasmon is given for light polarised along b, where the crystal conducts best. That polarisation's ε₁ first rises through zero at 7.00 eV, but with an ε₂ of 3.5 that is too damped to count as a plasmon. With such a loss a zero counts only if its width is under a fifth of its energy, and this one's width is 2.96 eV. The lowest zero that is sharp, or has little loss, is the plasmon at 14.05 eV.", "For light polarised along b, the ε₂ of the transitions between bands is already over 1 at 0.3 eV, the lowest energy that is looked at, so no onset is given. A clear window, in which it stays under 1 just above the plasmon, is looked for only where the plasmon lies under 5 eV.", "The absorption of a small sphere of it in water has no strong, clear peak between 0.5 and 5 eV, but rises to 79 μm² per μm³ by 5 eV. The sphere's plasmon needs ε₁ near −3.5 and a small ε₂.", "From 7.00 eV to 7.27 eV, ε₁ is negative for one polarisation and positive for another, and that is the widest of several such stretches. But to count as hyperbolic it has to be larger in size than ε₂ in both, and no such range is 0.05 eV wide. Within that stretch it comes nearest at 7.16 eV, where ε is −1.4 + 5.1i along a, 0.19 + 4.0i along b and −1.4 + 4.6i along c."]}, "run_times": {"this_property": ["r²SCAN single point with independent-particle optics (13 atoms, 360 k-points, 185 bands, k·p interpolation between the k-points): 2.7 min on 4 vCPUs (AMD EPYC)."]}}